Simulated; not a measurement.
{"subject": "Segregation of Si in place of Co to the coincidence interface of Si-terminated CoSi2(111) with N-terminated wurtzite AlN(000-1)", "series": ["Guests in place of Co at the coincidence interface of Si-terminated CoSi2(111) with N-terminated wurtzite AlN(000-1), in which the guest changes", "Si in place of Co at the interfaces of CoSi2 (fluorite), in which the other material or the faces that meet changes"], "method": "Plane-wave PAW r²SCAN, at a cutoff of 510 eV, with no spin–orbit coupling, zero-point energy or entropy. The periodic cell has 212 sites and one guest for every 1.10 nm² of the interface, 11.3 Å from its images. Its size is fixed, and its second interface, whose atoms are held, is 12.4 Å away across the CoSi2. The learned potential PET-MAD proposed forms at the interface from 51 starts. r²SCAN relaxed 7 of those forms, mostly the likeliest to be lowest. The perfect crystal, in a cell of 96 sites, was searched likewise. A guest beside a vacancy wasn't tried, and a large one may lie lower there. Nor was it tried on the sites of the AlN or inside that, where it may lie lower. Relaxations ran to 0.015 eV/Å, looser than the program's default, on 4 k-points with a Gaussian smearing of 0.25 eV. Each energy is a single point on 25 k-points, at a smearing of 0.15 eV, with a search for lower electronic states, extrapolated to no smearing. In those the program solves a few k-points and interpolates to the rest, which isn't its default, and the search's trials take a coarser mesh. The other cells' meshes are about as dense. The other methods are such single points on r²SCAN's lowest structures, scaled to their own volume of CoSi2: PBEsol (480 eV, lengths × 0.9993) and RPBE (480 eV, lengths × 1.0144). Neighbours are an element's atoms up to 1.25 times as far as its nearest. A Bader charge is left out where the program warned that the basins are ill-defined. A segregation energy is a form's energy less that of the guest's lowest form in the perfect crystal, so a negative one means that the interface binds it. Whether the guest would dissolve or precipitate isn't tested.", "known_errors": "In our tests on 6 cases at interfaces, twice the area moved the lowest segregation energy by 0.04 eV on average (8% of the mean size, and at most 0.11 eV), and the change in the work of separation by 0.07 eV on average (8% of the mean size, and at most 0.18 eV). Harder searches on other potentials found a form over 0.05 eV lower, in the bulk or at the interface, in none of 20 random cases, and on the faces in 4 of 20. None of those tests had a compound wire or SiO2. ", "lab_check": "Too few measurements could be compared to pass or fail our segregation energies at interfaces. Against the only one, a loosely measured enthalpy at Al's interface with Al₂O₃, r²SCAN bound the guest too weakly, by 57% of the measured size.", "clean_interface": {"method": "r²SCAN", "surface_cells_of_wire_and_partner": [9, 13], "angle_between_their_shortest_lattice_vectors_deg": 13.9, "wire_strain_percent": 0, "partner_principal_strains_percent": [0.7, 0.7], "wire_thickness_A": 12.4, "partner_thickness_A": 10.2, "wire_atoms_in_a_full_layer": 27, "wire_atoms_added_at_the_interface": 0, "wires_outer_layers": [{"atoms": 27, "spacing_from_the_partners_first_layer_A": 2.49}], "pairs_across_the_interface": {"Co-Al": {"shortest_A": 2.85, "within_2.96_A": {"pairs_per_nm2": 0.9, "mean_A": 2.85}}, "Co-N": {"shortest_A": 2.1, "within_2.36_A": {"pairs_per_nm2": 2.7, "mean_A": 2.16}}, "Si-Al": {"shortest_A": 2.71, "within_2.78_A": {"pairs_per_nm2": 5.4, "mean_A": 2.74}}, "Si-N": {"shortest_A": 1.81, "within_2.18_A": {"pairs_per_nm2": 9.1, "mean_A": 1.85}}}, "a_layer_of_the_wire": "It has 3 planes, over which its values are means. The outermost plane is 1.77 Å from the partner's first layer.", "work_of_separation_J_m2": 3.28, "work_of_adhesion_against_a_perfect_face_J_m2": 3.28, "work_of_parting_one_layer_within_the_wire_J_m2": 2.78, "found_by": "learned potentials' searches over translations and the number of the wire's formula units, with the lowest forms relaxed in r²SCAN. The orientation and termination were chosen, and the interface was kept sharp."}, "in_the_perfect_crystal": [{"form": "in place of Co", "r²SCAN": {"site_without_the_guest": {"neighbours": "8 Si at a mean 2.30 Å", "Voronoi_volume_A3": 10.6}, "guest_to_neighbours_A": {"Si": [2.45, 2.45, 2.45, 2.45, 2.45, 2.45, 2.45, 2.45]}, "guest_Voronoi_volume_A3": 12.7, "largest_move_of_the_host_A": 0.15, "guest_Bader_charge_e": -0.8}}], "at_the_interface": [{"form": "in place of Co, 1.1 Å from the plane", "such_places_per_nm2": 0.91, "r²SCAN": {"site_without_the_guest": {"neighbours": "1 N at a mean 2.18 Å, 7 Si at a mean 2.41 Å and 3 Al at a mean 3.20 Å", "Voronoi_volume_A3": 11.3}, "guest_off_that_site_A": 0.42, "guest_to_neighbours_A": {"N": [1.83], "Si": [2.26, 2.38, 2.53, 2.58]}, "guest_Voronoi_volume_A3": 13.5, "largest_move_of_the_host_A": 0.43, "segregation_energy_eV": -0.74}}, {"form": "in place of Co, 1.2 Å from the plane", "such_places_per_nm2": 0.91, "r²SCAN": {"site_without_the_guest": {"neighbours": "1 N at a mean 2.10 Å and 7 Si at a mean 2.49 Å", "Voronoi_volume_A3": 12.3}, "guest_to_neighbours_A": {"N": [1.87], "Si": [2.44, 2.52, 2.62, 2.66, 2.75, 2.81, 2.87]}, "guest_Voronoi_volume_A3": 13.8, "largest_move_of_the_host_A": 0.31, "guest_Bader_charge_e": 0.57, "segregation_energy_eV": -0.5}}, {"form": "in place of Co, 1.2 Å from the plane", "such_places_per_nm2": 0.91, "r²SCAN": {"site_without_the_guest": {"neighbours": "1 N at a mean 2.19 Å, 7 Si at a mean 2.49 Å and 3 Al at a mean 3.24 Å", "Voronoi_volume_A3": 12.5}, "guest_to_neighbours_A": {"N": [1.88], "Si": [2.36, 2.41, 2.51, 2.58]}, "guest_Voronoi_volume_A3": 13.7, "largest_move_of_the_host_A": 0.63, "guest_Bader_charge_e": 0.74, "segregation_energy_eV": -0.5}}, {"form": "in place of Co, 2.2 Å from the plane (the roomiest site)", "such_places_per_nm2": 0.91, "r²SCAN": {"site_without_the_guest": {"neighbours": "7 Si at a mean 2.34 Å and 4 Co at a mean 3.34 Å", "Voronoi_volume_A3": 12.7}, "guest_off_that_site_A": 0.83, "guest_to_neighbours_A": {"Si": [2.25, 2.26, 2.4, 2.51, 2.81], "Co": [2.26, 2.46]}, "guest_Voronoi_volume_A3": 13.9, "largest_move_of_the_host_A": 0.51, "segregation_energy_eV": -0.03}}, {"form": "in place of Co, 1.9 Å from the plane", "such_places_per_nm2": 0.91, "r²SCAN": {"site_without_the_guest": {"neighbours": "7 Si at a mean 2.34 Å and 2 Co at a mean 2.99 Å", "Voronoi_volume_A3": 12.5}, "guest_off_that_site_A": 0.56, "guest_to_neighbours_A": {"Si": [2.28, 2.38, 2.46, 2.56, 2.65, 2.8], "Co": [2.31, 2.33]}, "guest_Voronoi_volume_A3": 13.7, "largest_move_of_the_host_A": 0.49, "guest_Bader_charge_e": -0.11, "segregation_energy_eV": 0.31}}, {"form": "in place of Co, 2.0 Å from the plane", "such_places_per_nm2": 0.91, "r²SCAN": {"site_without_the_guest": {"neighbours": "7 Si at a mean 2.28 Å", "Voronoi_volume_A3": 11.5}, "guest_off_that_site_A": 0.31, "guest_to_neighbours_A": {"Si": [2.3, 2.35, 2.41, 2.41, 2.43, 2.59, 2.61], "N": [3.11, 3.12, 3.47], "Al": [3.15]}, "guest_Voronoi_volume_A3": 13.6, "largest_move_of_the_host_A": 0.36, "guest_Bader_charge_e": -0.5, "segregation_energy_eV": 0.46}}, {"form": "in place of Co, 2.1 Å from the plane (the tightest site)", "such_places_per_nm2": 0.91, "r²SCAN": {"site_without_the_guest": {"neighbours": "7 Si at a mean 2.25 Å and 2 Co at a mean 3.28 Å", "Voronoi_volume_A3": 11.1}, "guest_to_neighbours_A": {"Si": [2.28, 2.35, 2.39, 2.41, 2.43, 2.43, 2.47], "N": [3.04, 3.29, 3.43]}, "guest_Voronoi_volume_A3": 13.1, "largest_move_of_the_host_A": 0.26, "guest_Bader_charge_e": -0.51, "segregation_energy_eV": 0.89}}], "lowest_form": {"segregation_energy_eV": {"r²SCAN": -0.74, "PBEsol": -0.67, "RPBE": -0.75}, "agreement": "The methods agree on the sign. In r²SCAN, PBEsol and RPBE the interface binds the guest. They span 0.08 eV, or 11% of the largest."}, "cohesion": {"method": "The cell is parted between its two materials by 13 Å of vacuum, with a dipole correction, and relaxed. The change in the work of separation is the guest's energy on the faces less that in its lowest form at the interface (Rice and Wang's measure), so a positive one strengthens it and a negative one embrittles it. This is ideal brittle parting, with no plasticity, and it matters only as far as the guest gathers there. r²SCAN relaxed 6 forms on the faces, all but one from the potential. The two materials stay joined at the cell's second interface.", "lab_check": "This sort missed its lab check, of the sign of a guest's effect on adhesion. With the guest in the lowest form that counted on either face, r²SCAN (in some cases r²SCAN+rVV10) had the right sign in 12 of 13 cases where it lowers a measured adhesion, and in 6 of 11 where it raises one (3 of 11 before we found values on oxides' faces unsound, and stopped counting them). With the guest kept on the wire's face those were 9 of 13 and 9 of 11. Most of the measurements are loose, and a bare face can be far more reactive than a real one.", "doubts": ["Some of these results are doubtful; see the notes after them."], "with_the_guest_on_the_face_of_the_wire": {"form": "in place of Co, 0.2 Å beneath the outermost plane of the face of CoSi2", "r²SCAN": {"site_without_the_guest": {"neighbours": "7 Si at a mean 2.28 Å"}, "guest_off_that_site_A": 0.47, "guest_to_neighbours_A": {"Si": [2.4, 2.4, 2.4, 2.54, 2.54, 2.54, 2.78]}, "largest_move_of_the_host_A": 0.24, "guest_Bader_charge_e": -0.43, "change_in_work_function_eV": -0.16, "segregation_energy_eV": -1.48}, "change_in_work_of_separation_eV_per_guest": {"r²SCAN": -0.75, "PBEsol": -0.78, "RPBE": -0.56}, "at_this_coverage": {"r²SCAN": {"J_m2": -0.11, "percent_of_the_clean_work": -3.3}}, "agreement": "The methods agree on the sign. In r²SCAN, PBEsol and RPBE it lowers the work of this parting, which isn't the easiest. They span 0.22 eV, or 28% of the largest."}, "with_the_guest_on_the_face_of_the_other_material": {"form": "0.7 Å beyond the outermost plane of the face of AlN, with one Co site left empty on the other face", "r²SCAN": {"site_without_the_guest": {"neighbours": "7 Si at a mean 2.29 Å"}, "guest_to_neighbours_A": {"N": [1.69, 1.7, 1.7]}, "largest_move_of_the_host_A": 0.33, "guest_Bader_charge_e": 2.84, "change_in_work_function_eV": -0.25, "segregation_energy_eV": -4.03}, "change_in_work_of_separation_eV_per_guest": {"r²SCAN": -3.3, "PBEsol": -3.97, "RPBE": -3.11}, "at_this_coverage": {"r²SCAN": {"J_m2": -0.48, "percent_of_the_clean_work": -14.6}}, "agreement": "The methods agree on the sign. In r²SCAN, PBEsol and RPBE it lowers the work of separation of the interface. They span 0.86 eV, or 22% of the largest."}, "notes_on_the_results": {"doubts": ["In r²SCAN, PBEsol and RPBE, on the faces, the cell without the guest is magnetic, and the guest can change its moments.", "The clean CoSi2 parts more easily within itself, so this isn't where the joint would break, and its own atoms may also gain by staying on the other face."]}}, "structure": {"about": "The lowest form at the interface, relaxed in r²SCAN, in Å, from the guest outwards. The interface is normal to z.", "cell": [[11.276, 0.0, 0.0], [-5.638, 9.765, 0.0], [-1.147, 0.171, 22.609]], "atoms": "Si 0.00 0.00 0.00; N -0.35 0.43 1.75; Si -1.18 1.23 -1.50; Si -1.35 -1.96 0.02; Si 2.32 1.00 0.07; Si 2.18 -1.38 -0.12; Al 0.12 -1.30 2.35; Si 0.62 -2.37 -1.78; Al 0.90 1.67 2.40; Si 0.89 2.93 -0.12; N 1.89 -1.73 1.68; Al -2.12 0.90 2.24; N -1.26 -2.45 1.76; Si 0.80 0.22 -3.20; N 2.61 1.17 1.85; Co -3.37 -0.53 -0.34; Si -2.77 2.45 -0.21; Co -0.97 3.47 -1.16; N 0.58 3.36 1.66; N -3.44 -0.26 1.74; Al 3.21 -0.54 2.33; N -2.61 2.64 1.60; Co -1.15 -3.68 -1.30; Co -1.10 1.31 -3.72; Si -3.00 -2.26 -1.71; Co 4.01 0.09 -1.06; Co 3.03 2.63 -1.14; Si -2.93 0.09 -2.97; Co 2.51 -3.26 -1.17; Al -3.07 -2.01 2.25; N 0.09 -1.30 4.20; Co 0.75 -1.86 -3.96; Al -1.22 3.87 2.12; N 0.91 1.70 4.24; Si -1.14 -2.97 -3.43; Al 2.27 -3.56 2.08; Co 2.68 1.32 -3.66; N -2.09 0.96 4.13; Si 0.83 -4.65 -0.36; Al -0.39 0.44 4.79; Al -0.86 -4.23 2.18; Si -1.14 -0.79 -4.72; Si -1.11 3.57 -3.39; N 0.87 -4.75 1.52; Si 0.78 4.79 -1.62; Al 3.83 2.55 2.27; Si -4.84 0.75 -1.52; Si 4.39 -2.13 -1.70; N 3.12 -0.55 4.19; Si 2.65 -3.01 -3.40; Si 0.81 2.41 -4.63; Co -3.01 -1.92 -3.94; N 4.95 -1.02 1.72; Al 1.82 -1.83 4.74; Si 2.68 -0.81 -4.69; Si 2.66 3.52 -3.22; N -2.99 -2.04 4.16; Al -1.26 -2.54 4.73; Al 1.72 4.77 2.27; Si -2.92 4.40 -1.82; Al 2.66 1.21 4.77; Al -5.11 0.30 2.30; Si 4.59 0.23 -3.23; Co -4.61 2.98 -1.30; Si 5.60 -1.00 0.01; N -1.24 3.92 4.04; N 2.23 -3.56 4.02; Al -4.37 3.23 2.10; Al -3.41 -0.28 4.72; Al 0.47 3.46 4.75; Al -2.56 2.70 4.68; N 4.04 -4.11 1.61; N -0.82 -4.29 4.09; Si 4.34 -4.18 -0.22; Si -2.93 2.37 -4.72; Co 0.81 4.64 -3.87; Co -4.74 1.31 -3.72; N 3.92 2.50 4.15; Si 0.78 -4.04 -4.78; N -5.77 2.00 1.61; Co 4.58 -1.91 -3.96; Si -1.09 1.33 -6.15; Al 5.31 -2.82 2.23; N 1.76 4.71 4.15; Si 0.78 -1.89 -6.26; Si -6.28 2.02 -0.17; N -5.15 0.26 4.17; N -0.38 0.45 6.67; N -4.30 3.22 4.03; Al 0.92 -4.80 4.66; Si 2.66 1.34 -6.09; Si -4.84 -0.81 -4.76; Al 4.85 -1.04 4.73; Co -2.95 4.62 -4.12; Si -4.79 3.55 -3.46; Si -2.99 -4.07 -4.79; N 1.80 -1.83 6.62; Co -1.10 -0.81 -6.98; Co 6.44 -3.02 -0.50; Si -2.99 -1.91 -6.24; N -1.24 -2.54 6.62; N 5.24 -2.80 4.13; N 2.65 1.20 6.65; Al 3.95 -4.08 4.65; Co 0.79 2.42 -6.91; Al 0.06 -1.31 7.25; N -3.42 -0.28 6.62; N 0.49 3.46 6.63; Co 2.67 -0.80 -6.97; Al 0.92 1.70 7.26; N -2.54 2.70 6.59; Al -5.60 2.00 4.72; Al -2.11 0.96 7.24; Si 6.39 -2.96 -3.14; Si 0.79 4.61 -6.23; Si 4.59 -4.05 -4.81; Si 0.79 0.27 -7.75; Si -6.54 3.93 -1.78; Al 3.09 -0.57 7.21; N 6.98 -3.29 1.68; Si -4.83 1.33 -6.16; Co -2.95 2.40 -6.97; Si 4.56 -1.90 -6.26; Al -2.99 -2.03 7.19; Co 0.78 -4.06 -7.03; N 0.93 -4.81 6.57; N 4.82 -1.05 6.60; Al -1.24 3.95 7.20; Al 2.25 -3.58 7.18; Si -2.96 0.26 -7.80; Si -2.95 4.61 -6.37; Si -1.09 -2.98 -7.79; Al -0.80 -4.29 7.19; Si -6.72 2.39 -4.65; Si -1.08 3.50 -7.76; Co 4.54 2.41 -6.91; N 3.96 -4.09 6.54; Si 2.67 -2.96 -7.79; Al 1.78 4.74 7.20; Al -5.16 0.20 7.19; N -5.59 1.97 6.61; Si 2.66 3.49 -7.74; Al -4.27 3.20 7.18; Si 4.54 0.28 -7.77; Al 6.99 -3.29 4.71; Co -6.74 4.64 -3.92; N -7.85 4.34 1.62; N 0.06 -1.32 9.15; Al 5.26 -2.82 7.10; Si -1.07 -0.82 -9.22; N 0.94 1.70 9.16; Co 4.58 -4.06 -7.10; Si -8.19 4.64 -0.18; N -2.11 0.95 9.14; Si 0.75 2.42 -9.18; Co 6.43 -0.82 -7.07; N 3.07 -0.60 9.10; Si 2.67 -0.77 -9.22; Si -4.85 3.50 -7.70; N -3.00 -2.02 9.08; Al -0.37 0.45 9.86; N -1.20 3.95 9.09; Si -2.97 2.41 -9.23; N 2.29 -3.61 9.07; Al -7.77 4.24 4.74; N -0.78 -4.29 9.08; Al 1.78 -1.90 9.76; Si 0.80 -4.04 -9.26; Al -1.30 -2.57 9.73; Co 0.78 0.27 -10.12; N 7.01 -3.29 6.58; Al 2.71 1.15 9.74; Si -6.75 4.62 -6.25; Al -3.47 -0.25 9.76; Al 0.56 3.48 9.76; N 1.80 4.77 9.09; Al -2.53 2.75 9.74; N -5.20 0.17 9.08; N -4.27 3.17 9.08; Si 4.52 2.45 -9.19; Si 6.44 -2.97 -7.82; Al -7.33 2.47 7.21; Co -2.91 0.23 -10.16; Co -1.08 -2.98 -10.14; Si -1.07 1.36 -10.59; Co -1.11 3.51 -10.10; N 5.26 -2.82 8.95; Si 0.77 -1.87 -10.60; Al 4.81 -1.14 9.66; Co 2.67 -2.89 -10.16; Co 2.59 3.48 -10.09; Si 2.65 1.34 -10.58; N -7.75 4.23 6.62; Co 4.54 0.30 -10.11; Si 4.55 -4.04 -9.36; Si -2.93 -1.89 -10.68; Al 4.05 -4.05 9.67; Al -5.60 1.94 9.64; Si 6.44 -0.82 -9.34; Si 0.77 4.57 -10.66; Co -4.86 3.52 -9.95; Co 8.29 -4.07 -7.08; Si -4.83 1.38 -10.56; Si 4.52 -1.85 -10.67; Al -4.68 4.94 9.65; Si -3.00 4.62 -10.56; N -7.34 2.47 9.09; Al 6.94 -3.25 9.67; Co 6.42 -2.98 -10.55; Al -7.74 4.24 9.65; Si 8.28 -4.07 -9.35; Si -6.74 4.58 -10.55"}, "run_times": ["relaxations with the learned potential PET-MAD, which propose the guest's sites, 3 runs (96 to 212 atoms): 52 to 713 s each on 16 vCPUs (AMD EPYC, Intel Xeon).", "r²SCAN relaxation, 14 runs (96 to 212 atoms): 70 to 771 s each on 8 vCPUs (AMD EPYC, Intel Xeon).", "r²SCAN single point, with a search for lower electronic states, in the DFT code, 2 runs (96 atoms): 462 to 477 s each on 8 vCPUs (AMD EPYC).", "PBEsol stresses of the perfect crystal, for its lattice, in the DFT code (3 atoms): 6 s on 16 vCPUs (AMD EPYC).", "PBEsol single point, with a search for lower electronic states, in the DFT code, 2 runs (96 atoms): 275 to 311 s each on 8 vCPUs (AMD EPYC).", "RPBE stresses of the perfect crystal, for its lattice, in the DFT code (3 atoms): 6 s on 16 vCPUs (AMD EPYC).", "RPBE single point, with a search for lower electronic states, in the DFT code, 2 runs (96 atoms): 225 to 267 s each on 8 vCPUs (AMD EPYC, Intel Xeon).", "r²SCAN single point, with a search for lower electronic states, in the DFT code, 4 runs (212 atoms): 1,184 to 2,155 s each on 16 vCPUs (AMD EPYC).", "r²SCAN single point, with a search for lower electronic states, in the DFT code, in which at least one calculation stopped for want of memory, 4 runs (212 atoms): 1,088 to 2,739 s each on 16 vCPUs (AMD EPYC, Intel Xeon).", "r²SCAN single point, with a search for lower electronic states, in the DFT code, 5 runs (212 atoms): 40 to 110 s each on one H200.", "r²SCAN single point, with a search for lower electronic states, in the DFT code (212 atoms): 822 s on 32 vCPUs (Intel Xeon).", "PBEsol single point, with a search for lower electronic states, in the DFT code, 3 runs (212 atoms): 25 to 99 s each on one H200.", "PBEsol single point, with a search for lower electronic states, in the DFT code (212 atoms): 445 s on 16 vCPUs (AMD EPYC).", "RPBE single point, with a search for lower electronic states, in the DFT code, 4 runs (212 atoms): 32 to 84 s each on one H200.", "r²SCAN relaxation (212 atoms): 1,210 s on 16 vCPUs (AMD EPYC).", "r²SCAN relaxation, 5 runs (212 atoms): 39 to 54 s each on one H100.", "r²SCAN relaxation, 2 runs (212 atoms): 40 to 44 s each on one H200.", "r²SCAN single point, with a search for lower electronic states, in the DFT code, 2 runs (212 atoms): 105 to 109 s each on one H100.", "PBEsol single point, with a search for lower electronic states, in the DFT code, 2 runs (212 atoms): 66 to 71 s each on one H100.", "RPBE single point, with a search for lower electronic states, in the DFT code, 2 runs (212 atoms): 66 to 78 s each on one H100."]}